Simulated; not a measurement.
{"formula": "AlTiO3", "space_group": "P1", "property": "lattice thermal conductivity", "of": {"temperature_K": 600}, "method": {"name": "the phonons' Boltzmann equation with three-phonon, four-phonon and isotope scattering but none by spins, and wave-like tunnelling between branches, on forces from r²SCAN+U", "program": "The DFT code, phono3py 4.13 and FourPhonon 1.3, with our own scripts for the force constants", "known_error": "Our test against measurement left out runs that failed such a check."}, "notes": ["The crystal is taken as perfectly ordered, and any mixing of its elements on one kind of site, as in a solid solution, would usually lower the conductivity, and greatly if their masses differ widely.", "The forces are those of the antiferromagnetic state that was calculated, at 0 K. Heat that the spins carry is left out, and so is their scattering of phonons. That scattering would lower the lattice's part, above all where the spins are disordered. In our test at 300 K, MnF₂, MnO and MnTe, and NiO and Fe₂O₃ with a U, came out at 0.7 to 1.4 times their measured conductivities, but Cr₂O₃ at 3.4 times.", "An element's sites are numbered in the order in which the structure lists them.", "Wavevectors q are in the reciprocal axes of the conventional cell.", "The remaining notes are on the crystal's structure and ground state.", "The crystal's structure is within 0.1 Å of space group P-1.", "r²SCAN+U can choose the wrong magnetic order, or give one to a crystal that really has none.", "A U can give moments to a compound with one d electron that really has none, as it does the metal SrVO₃, and VO₂, whose ions really pair.", "With a U, an order of the d orbitals can distort a crystal far more than it really does."], "caution": "Some of these results are doubtful; see the notes after them.", "values": {"conductivity_W_per_m_K": null}, "structure": {"cell": {"a": 4.926, "b": 4.933, "c": 5.328, "alpha": 63.46, "beta": 63.83, "gamma": 60.2}, "sites": [["Al", "1a", 0, 0, 0], ["Al", "1a", 0.3038, 0.3044, 0.0909], ["Ti", "1a", 0.5147, 0.5011, 0.4851], ["Ti", "1a", 0.7854, 0.8113, 0.6061], ["O", "1a", 0.1069, 0.7061, 0.8117], ["O", "1a", 0.2078, 0.5893, 0.2889], ["O", "1a", 0.3817, 0.0916, 0.8098], ["O", "1a", 0.6009, 0.9258, 0.2712], ["O", "1a", 0.7113, 0.3762, 0.8073], ["O", "1a", 0.9366, 0.199, 0.2771]], "relaxed_in": "r²SCAN+U (U = 1.4 eV on Ti)", "starting_structure": "a calculated one from the Alexandria database"}, "ground_state": {"method": "r²SCAN+U", "program": "dft", "energy_above_hull_meV_per_atom": 33, "magnetic_order": "antiferromagnetic"}, "notes_on_the_results": {"notes": ["The conductivity isn't settled, since the fitted force constants miss the cubic forces by 25.7%, where the limit is 25%. That is a failure of the fit, which in a magnet or a metal can come of the electrons changing their state as the atoms move.", "The solution itself came to 7.22 W/(m K), as a mean over directions. That and the figures below may be far off, and count as no values. The force constants were fitted to the forces in 142 randomly displaced supercells, with Born charges found by perturbation theory with PBEsol+U, on the crystal as relaxed in that, with a U of 4 eV on Ti.", "By direction, the solution came to 7.24 W/(m K) along a, 6.73 along b and 7.44 along c, and its principal values are 6.73, 7.30 and 7.63. The lowest lies 1° from b.", "The heat capacity is 3.89 MJ/(m³ K). In displacements as large as classical thermal motion's, the cubic forces are 19% of the harmonic ones. The strongest bonds set that figure, which says little of a loosely held atom. Over all the modes, most of which carry little heat, the phonons' widths are on average 2.7% of their frequencies. Four-phonon collisions make 6% of the scattering of those that carry the heat.", "Half of the heat is carried by phonons below 113 cm⁻¹, and nine tenths below 300, in a spectrum that reaches 785. Half is carried by free paths of over 21 nm, in modes that hold 0.61% of the heat capacity. Half is carried by phonons that are faster than 5.0 km/s, and half by those that live longer than 3.3 ps. These medians follow whichever modes still carry the heat, so more scattering can raise them.", "By frequency, in steps of 50 cm⁻¹ from zero, the shares of the heat are 15, 31, 23, 13, 4, 4, 3, 2 and 1%, with 4% above 450. By branch, counted from the lowest at each wavevector, the first 6 carry 23, 32, 28, 1, 1 and 2%, and the other 24 together 12%.", "These are the 8 modes with the largest shares of the heat on this mesh of 1,089 wavevectors, each with its number of equivalent wavevectors, its frequency, speed and lifetime, and their joint share: branch 3 at q = (0, 0, 1/9), ×2, 78 cm⁻¹, 9.4 km/s, 18 ps, 3.7%; branch 3 at q = (1/11, 0, 0), ×2, 73 cm⁻¹, 9.7 km/s, 11 ps, 2.3%; branch 3 at q = (0, 1/11, 0), ×2, 69 cm⁻¹, 9.2 km/s, 12 ps, 2.2%; branch 3 at q = (1/11, 1/11, 1/9), ×2, 76 cm⁻¹, 9.4 km/s, 9.6 ps, 1.9%; branch 2 at q = (1/11, 1/11, 0), ×2, 47 cm⁻¹, 5.4 km/s, 31 ps, 1.9%; branch 2 at q = (1/11, 0, 1/9), ×2, 53 cm⁻¹, 5.6 km/s, 27 ps, 1.8%; branch 1 at q = (1/11, 1/11, 0), ×2, 39 cm⁻¹, 5.7 km/s, 22 ps, 1.5%; branch 2 at q = (1/11, 0, 0), ×2, 42 cm⁻¹, 6.0 km/s, 18 ps, 1.4%. The modes nearest Γ also stand for the longer waves that the mesh misses, so their shares, and those of the lowest frequencies, depend on the mesh.", "It would be 6% higher without four-phonon scattering, the same with one isotope of each element, and the same by relaxation times. Tunnelling between modes gives 12% of it, or 0.88 W/(m K), which is left out of the shares of the heat above. Our own correction for the longest sound waves, which phono3py's mesh samples poorly, gives 13% of the conductivity. In grains of 100 nm, whose walls scatter every phonon, it is 5.55 W/(m K), or 77% as much. Of the heat in those grains, tunnelling aside, half is carried below 133 cm⁻¹ and nine tenths below 350, and the lowest three branches carry 77%. With the bulk crystal's tunnelling, the conductivity within such a grain is 5.52 W/(m K) along a, 5.30 along b and 5.65 along c. Tunnelling isn't calculated again for the mean values without four-phonon scattering, with one isotope of each element and in grains, but is held at 0.88 W/(m K).", "By the fitted force constants, the lowest optical mode at Γ is 237 cm⁻¹, with 82% of its kinetic energy on Ti (41% on Ti2 and 41% on Ti1) and 13% on Al; and the lowest mode of the waves that double the cell, at q = (1/2, 0, 0), is 155 cm⁻¹, with 50% of its kinetic energy on Ti (30% on Ti1 and 20% on Ti2), 32% on O and 18% on Al (11% on Al2).", "A separate calculation of its harmonic spectrum, by frozen waves, found no imaginary mode at its own wavevectors.", "The remaining notes are on the crystal's structure and ground state.", "The crystal's relaxation began in space group R-3 with 10 atoms in the primitive cell, and didn't keep that symmetry."]}, "run_times": {"this_property": ["Drawing of randomly displaced supercells: 5 s on 4 vCPUs (AMD EPYC).", "r²SCAN+U single point, 146 runs (spin-polarised): from 28 s (60 atoms, 12 k-points) to 12 min (100 atoms, 18 k-points) on 16 vCPUs (AMD EPYC), summing to 3.3 h.", "PBEsol+U single point, 4 runs (20 atoms, spin-polarised): from 15 s (32 k-points, light settings) to 31 s (60 k-points) on 4 vCPUs (AMD EPYC), summing to 88 s.", "PBEsol+U search for the lowest filling of the orbitals, 2 runs (20 atoms, 18 k-points, spin-polarised, light settings): 13 to 85 s each on 4 vCPUs (AMD EPYC).", "PBEsol+U relaxation, 2 runs (20 atoms, spin-polarised): 17 s (200 k-points, 2 steps) and 26 s (60 k-points, 8 steps) on 16 vCPUs (AMD EPYC).", "PBEsol+U single point with band energies, 3 runs (20 atoms, 200 k-points, spin-polarised): from 20 s (bands at 15 k-points) to 39 s (bands at 190 k-points) on 16 vCPUs (AMD EPYC), summing to 81 s.", "PBEsol+U DFPT permittivity and Born charges with their ground state (20 atoms, 72 k-points, 288-point k-mesh for the field's response in a reduced basis, spin-polarised): 5.3 min on 16 vCPUs (AMD EPYC).", "phono3py and FourPhonon, phonon Boltzmann transport with three-phonon scattering and randomly sampled four-phonon processes, after a fit of force constants to given forces (10 atoms, 1,089 three-phonon q-points): 27 min on 16 vCPUs (AMD EPYC).", "Together these used 62 vCPU-hours."]}}